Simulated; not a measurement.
{"formula": "Ni13Ga5", "space_group": "C2/m", "property": "relaxed structure and formation energy", "method": {"name": "r²SCAN", "program": "dft", "known_error": "On magnetic metals in our tests, it missed measured formation enthalpies by 0.08 eV per atom and volumes by 2% on average. Its competing phases and elements may have used any of our builds. Put on one zero, their energies agreed within 0.13 meV per atom in nine of ten, but about one magnetic run in fifty ended in another state."}, "notes": ["A learned potential took the relaxation's first steps, and DFT finished it. No distortion of lower symmetry was looked for, except any that an order of spins or orbitals brings, so the crystal may be unstable against one.", "The hull is built from a list of measured and predicted phases of these elements, in the same method. Most of those were relaxed by a learned potential and then loosely by DFT, which in a few left the potential's cell as it was.", "In our tests the cohesive energies of 22 transition metals missed by 0.4 eV per atom on average, and a compound carries its elements' errors in proportion.", "The states at the Fermi level are averaged over about 0.1 eV.", "A label such as Ni1 counts that element's sites, in the structure's order.", "The formation energy is relative to ferromagnetic fcc Ni and α-Ga.", "Our list of phases has no other structure of this formula, so none was compared."], "caution": "Some of these results are doubtful; see the notes after them.", "values": {"formation_energy_eV_per_atom": -0.267, "energy_above_hull_meV_per_atom": 29, "cohesive_energy_eV_per_atom": 4.42, "band_gap_eV": 0.0, "states_at_fermi_level_per_eV_per_atom": 0.65, "unenhanced_sommerfeld_coefficient_mJ_per_K2_per_mol_of_atoms": 1.54, "density_g_per_cm3": 9.17, "volume_Å3_per_atom": 11.18, "magnetic_order": "ferrimagnetic", "kind_of_order_is_decided_in_this_method": false, "net_moment_μB_per_formula_unit": 0.27, "dimensions_of_bonding": 3, "is_polar": false, "nearest_neighbours_Å": {"Ni–Ga": 2.39, "Ni–Ni": 2.43}, "neighbours": {"Ni1, Ni3 and Ni5": "4 Ga at 2.39 to 2.56 Å and 8 Ni at 2.43 to 2.64 Å [cuboctahedron]", "Ni2": "5 Ga (3 at 2.43, 1 at 2.50 and 1 at 2.55 Å) and 7 Ni at 2.51 to 2.64 Å [cuboctahedron]", "Ni4": "10 Ni at 2.43 to 2.53 Å and 2 Ga at 2.52 Å [cuboctahedron]", "Ni6": "5 Ga (2 at 2.46 and 3 at 2.56 Å) and 7 Ni (1 at 2.48, 2 at 2.49 and 4 at 2.55 Å) [cuboctahedron]", "Ni7": "8 Ni (1 at 2.48, 2 at 2.49 and 5 at 2.52 Å) and 4 Ga at 2.51 Å [cuboctahedron]", "Ga1": "12 Ni at 2.49 to 2.56 Å [cuboctahedron]", "Ga2 and Ga3": "10 Ni at 2.39 to 2.56 Å and 2 Ga at 2.83 Å [cuboctahedron]"}, "lowest_mixture_of_other_formulas": [{"formula": "Ni3Ga", "space_group": "Pm-3m", "share_of_atoms": 0.667, "formation_energy_eV_per_atom": -0.278, "structure_is_from": "the Materials Project"}, {"formula": "Ni2Ga", "space_group": "Pmma", "share_of_atoms": 0.333, "formation_energy_eV_per_atom": -0.333, "structure_is_by_analogy": true}], "energy_above_that_mixture_meV_per_atom": 29}, "structure": {"cell": {"a": 22.616, "b": 3.644, "c": 4.973, "beta": 100.92}, "sites": [["Ni", "2a", 0, 0, 0], ["Ni", "4i", 0.1127, 0, 0.5837], ["Ni", "4i", 0.2192, 0, 0.1079], ["Ni", "4i", 0.2244, 0, 0.6039], ["Ni", "4i", 0.3337, 0, 0.6719], ["Ni", "4i", 0.4418, 0, 0.1987], ["Ni", "4i", 0.4459, 0, 0.7012], ["Ga", "2c", 0, 0, 0.5], ["Ga", "4i", 0.1076, 0, 0.0921], ["Ga", "4i", 0.328, 0, 0.1814]], "relaxed_in": "r²SCAN", "before_relaxation": {"source": "a guess, made by putting other elements into another crystal's structure, and relaxing or resizing it with learned potentials", "space_group": "C2/m", "cell": {"a": 22.65, "b": 3.657, "c": 4.962, "beta": 101.62}, "sites": [["Ni", "2a", 0, 0, 0], ["Ni", "4i", 0.1123, 0, 0.5874], ["Ni", "4i", 0.2192, 0, 0.1081], ["Ni", "4i", 0.2241, 0, 0.6045], ["Ni", "4i", 0.3333, 0, 0.6723], ["Ni", "4i", 0.4418, 0, 0.1967], ["Ni", "4i", 0.446, 0, 0.6996], ["Ga", "2c", 0, 0, 0.5], ["Ga", "4i", 0.108, 0, 0.0958], ["Ga", "4i", 0.3282, 0, 0.1808]]}}, "notes_on_the_results": {"notes": ["The relaxed crystal is itself among the listed phases, one built by analogy with a form of Pd₁₃Ga₅.", "The magnetic order is undecided, since the lowest states are too close to rank with confidence. DFT often gives a metal weak moments that the real one lacks, so this one's may not be real."]}, "run_times": {"relaxation_and_ground_state": ["The learned potential PET-OMat, first guess at the structure, which DFT may not use (18 atoms): 9 s on 4 vCPUs (AMD EPYC).", "r²SCAN single point (18 atoms, 49 k-points, spin-polarised): 45 s on 4 vCPUs (Intel Xeon).", "r²SCAN single point, 27 runs: from 11 s (18 atoms, 160 k-points, light settings) to 3.4 min (36 atoms, 256 k-points, spin-polarised) on 16 vCPUs, summing to 33 min.", "r²SCAN relaxation, 2 runs (18 atoms): 63 s (512 k-points, 4 steps) and 2.0 min (200 k-points, spin-polarised, 6 steps) on 16 vCPUs (Intel Xeon).", "r²SCAN single point, 10 runs (36 atoms, spin-polarised, light settings): from 3.3 min (100 k-points) to 30 min (98 k-points) on 16 vCPUs (Intel Xeon), summing to 2.3 h.", "r²SCAN single point with band energies, 2 runs (18 atoms, 512 k-points, spin-polarised): 1.8 min (bands at 178 k-points) and 2.1 min (bands at 177 k-points) on 16 vCPUs (Intel Xeon).", "Together these used 48 vCPU-hours."]}}